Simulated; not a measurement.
{"formula": "Na3TlF7", "space_group": "Cm", "property": "electric field gradients and quadrupole couplings", "method": {"name": "r²SCAN", "program": "dft", "known_error": "In our tests on 74 crystals, none a known magnet or with a U, 83 quadrupole couplings lay typically 10% from the measured ones, but small ones can be far off, and in four salts with nearly degenerate d orbitals Fe's Mössbauer splittings were mostly 1.6 to 3 times too large."}, "notes": ["The gradients are for atoms at rest. Vzz is the tensor's principal value of largest size. A coupling is the size of eQVzz/h, for the isotope's tabulated quadrupole moment Q (Stone, IAEA, INDC(NDS)-0833, 2021). A site's number counts its element's sites in the structure's order.", "Spin–orbit coupling is left out, which can move the gradients at and beside Tl. In our tests it moved some heavy elements' by next to nothing, and Bi's in Bi₂Se₃ by over half.", "We haven't compared a gradient at Tl with measurement, so the known error doesn't cover it.", "The gradients are those of the magnetic state, whose order, uneven filling of the orbitals or slight distortion can give a site a gradient or an asymmetry that the structure's symmetry forbids. Where it makes a site's atoms differ, the largest is given. An NQR line leaves out the hyperfine field of that order, which would split it.", "The remaining notes are on the crystal's structure and ground state.", "Without a U, r²SCAN can turn an insulating oxide or halide with moments into a metal.", "r²SCAN can give a metal moments that are too large, or that the real one lacks, and can choose the wrong order."], "caution": "Some of these results are doubtful; see the notes after them.", "structure": {"cell": {"a": 8.091, "b": 7.837, "c": 6.139, "beta": 130.03}, "sites": [["Na", "2a", 0, 0, 0], ["Na", "4b", 0.0016, 0.2756, 0.5658], ["Tl", "2a", 0.5658, 0, 0.1289], ["F", "2a", 0.3651, 0, 0.2427], ["F", "2a", 0.6785, 0, 0.8936], ["F", "2a", 0.8995, 0, 0.5309], ["F", "4b", 0.1205, 0.2303, 0.3047], ["F", "4b", 0.3625, 0.2076, 0.8075]], "relaxed_in": "r²SCAN", "starting_structure": "a calculated one from the Alexandria database"}, "values": {"sites": {"Na1": {"Vzz_1e21_V_per_m2": -0.52, "asymmetry": 0.88, "Vzz_axis": "towards a neighbouring F", "isotope": "23Na", "quadrupole_coupling_size_MHz": 1.32, "highest_NQR_line_MHz": 0.739}, "Na2": {"Vzz_1e21_V_per_m2": 0.64, "asymmetry": 0.21, "Vzz_axis": "at 90° to its shortest bond (to F)", "isotope": "23Na", "quadrupole_coupling_size_MHz": 1.6, "highest_NQR_line_MHz": 0.804}, "Tl": {"Vzz_1e21_V_per_m2": -9.97, "asymmetry": 0.17}, "F1": {"Vzz_1e21_V_per_m2": 10.1, "asymmetry": 0.17}, "F2": {"Vzz_1e21_V_per_m2": 10.8, "asymmetry": 0.01}, "F3": {"Vzz_1e21_V_per_m2": 9.6, "asymmetry": 0.02}, "F4": {"Vzz_1e21_V_per_m2": 12.3, "asymmetry": 0.45}, "F5": {"Vzz_1e21_V_per_m2": 12.2, "asymmetry": 0.44}}}, "ground_state": {"method": "r²SCAN", "program": "dft", "energy_above_hull_meV_per_atom": 47, "magnetic_order": "ferromagnetic", "kind_of_order_is_decided_in_this_method": false}, "notes_on_the_results": {"notes": ["At Tl, F1, F2, F3, F4 and F5, a coarser mesh of k-points may change the gradient by up to a quarter, or by 0.04 × 10²¹ V/m² where it is small.", "Where the asymmetry is near 1, Vzz's sign and axis say little.", "The remaining notes are on the crystal's structure and ground state.", "The magnetic order is undecided, since the lowest states are too close to rank with confidence."]}, "run_times": {"this_property": ["r²SCAN single point with electric field gradients, 2 runs (11 atoms, spin-polarised): 66 s (576 k-points) and 91 s (1,440 k-points) on 16 vCPUs (Intel Xeon)."]}}